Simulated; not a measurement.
{"formula": "AgAu2Te4", "space_group": "I4_1/a", "property": "Mössbauer parameters", "of": {"nucleus": "197Au"}, "method": {"name": "r²SCAN+rVV10", "program": "dft", "known_error": "Those of linear gold(I) were 11 to 38% too small, and those of square-planar gold(III) up to 1.9 mm/s off, most of all where the measured one is near zero."}, "notes": ["Spin–orbit coupling is left out, which can move the gradients at and beside Au and Te. In our tests it moved some heavy elements' by next to nothing, and Bi's in Bi₂Se₃ by over half."], "structure": {"origin_choice": 2, "cell": {"a": 7.261, "c": 14.264}, "sites": [["Ag", "4a", 0, 0.25, 0.125], ["Au", "8d", 0, 0, 0.5], ["Te", "16f", 0.164, 0.068, 0.3343]], "relaxed_in": "r²SCAN+rVV10", "starting_structure": "a calculated one from the Alexandria database"}, "values": {"sites": {"Au": {"isomer_shift_mm_per_s": null, "quadrupole_splitting_mm_per_s": 3.29, "Vzz_1e21_V_per_m2": 31.0, "asymmetry": 0.06, "Vzz_axis": "at right angles to c"}}}, "ground_state": {"method": "r²SCAN+rVV10", "program": "dft", "energy_above_hull_meV_per_atom": 61, "magnetic_order": "none"}, "notes_on_the_results": {"notes": ["The parameters are for atoms at rest. Velocities are for the γ ray of 77.3 keV. The splitting has the sign of eQVzz, for the ground level's tabulated quadrupole moment Q of +547 mb (Stone, IAEA, INDC(NDS)-0833, 2021).", "At Au the isomer shift comes out as +2.26 mm/s.", "By Löwdin's projections in the DFT code, Au's d orbitals hold 9.59 electrons, and dxy + dx²−y² − (dxz + dyz)/2 − dz² is −0.26, with z along the axis of Vzz. These counts move charge from anions to cations, so they compare only between sites with like neighbours, and to about 0.03 electron. A positive imbalance makes Vzz more positive, but uneven p orbitals, which aren't counted, often outweigh it.", "The isomer shift is against a source in Pt, from the density at the nucleus by a straight line that is fitted to the measured shifts of 12 sites. It misses those by nearly a fifth of their range, so the shift isn't given as a value."]}, "run_times": {"this_property": ["r²SCAN+rVV10 single point with electric field gradients (14 atoms, 600 k-points): 90 s on 4 vCPUs (Intel Xeon).", "r²SCAN+rVV10 single point with electric field gradients on a coarser k-mesh as a check (14 atoms, 245 k-points): 88 s on 4 vCPUs (Intel Xeon).", "r²SCAN+rVV10 single point (14 atoms, 245 k-points): 34 s on 16 vCPUs (Intel Xeon).", "Together these used 21 vCPU-minutes."]}}